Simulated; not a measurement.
{"formula": "C16H16BrNO5", "space_group": "P2_1", "property": "spin–orbit splittings at the band edges", "method": {"name": "r²SCAN with spin–orbit coupling", "program": "dft", "known_error": "In our tests on 11 semiconductors with no atom heavier than tellurium, r²SCAN's split-off energies were typically 5% under the measured ones (in Carrier and Wei, arXiv:cond-mat/0403409), while its gaps are usually too narrow, and its spin splittings have had only one test against measurement (Sakano et al., arXiv:1205.3005)."}, "notes": ["The bands, and so the gap, were made self-consistent with spin–orbit coupling, with no atom moved.", "Coordinates of k are in the reciprocal axes of the conventional cell.", "The remaining notes are on the crystal's structure and ground state.", "In a crystal of molecules, the gap in r²SCAN+rVV10 was typically 35 to 45% narrower than by G₀W₀ in our tests."], "structure": {"cell": {"a": 7.706, "b": 7.866, "c": 12.375, "beta": 100.45}, "sites": [["C", "2a", 0.0321, 0, 0.1271], ["C", "2a", 0.0503, 0.0818, 0.2276], ["C", "2a", 0.1305, 0.5166, 0.216], ["C", "2a", 0.1771, 0.9507, 0.0829], ["C", "2a", 0.2191, 0.1141, 0.2855], ["C", "2a", 0.2562, 0.6482, 0.507], ["C", "2a", 0.2597, 0.6334, 0.3835], ["C", "2a", 0.2669, 0.0415, 0.6693], ["C", "2a", 0.3051, 0.8753, 0.6302], ["C", "2a", 0.3445, 0.9841, 0.1423], ["C", "2a", 0.3415, 0.0502, 0.79], ["C", "2a", 0.3681, 0.065, 0.2442], ["C", "2a", 0.3895, 0.7772, 0.7128], ["C", "2a", 0.4063, 0.8677, 0.8207], ["C", "2a", 0.4248, 0.5685, 0.5705], ["C", "2a", 0.446, 0.5995, 0.6947], ["H", "2a", 0.0285, 0.4241, 0.1863], ["H", "2a", 0.0638, 0.619, 0.7382], ["H", "2a", 0.0986, 0.6415, 0.1796], ["H", "2a", -0.0026, 0.6066, 0.4879], ["H", "2a", 0.1599, 0.8845, 0.0049], ["H", "2a", 0.1176, 0.3878, 0.612], ["H", "2a", 0.2566, 0.4738, 0.1985], ["H", "2a", 0.2312, 0.1776, 0.3643], ["H", "2a", 0.2438, 0.0967, 0.8367], ["H", "2a", 0.3248, 0.8045, 0.8729], ["H", "2a", 0.3594, 0.5111, 0.7286], ["H", "2a", 0.4247, 0.4322, 0.5538], ["H", "2a", 0.4592, 0.9437, 0.1095], ["H", "2a", 0.4502, 0.1418, 0.8026], ["H", "2a", 0.4588, 0.3638, 0.1327], ["H", "2a", 0.4659, 0.1243, 0.4623], ["O", "2a", 0.1102, 0.5755, 0.5391], ["O", "2a", 0.1387, 0.526, 0.3329], ["O", "2a", 0.151, 0.2987, 0.6676], ["O", "2a", 0.2541, 0.8306, 0.5237], ["O", "2a", 0.3656, 0.708, 0.3403], ["N", "2a", 0.1815, 0.1555, 0.6072], ["Br", "2a", 0.1982, 0.4496, 0.9518]], "relaxed_in": "r²SCAN+rVV10", "starting_structure": "a measured one from the Crystallography Open Database"}, "values": {"r²SCAN_gap_without_the_coupling_eV": 3.3, "r²SCAN_gap_with_the_coupling_eV": 3.3, "valence_top_at": "zone-boundary point k = (0, 0.5, 0.5)", "conduction_bottom_at": "zone-boundary point k = (0, 0, 0.5)", "valence_spin_splitting_meV": 0, "conduction_spin_splitting_meV": 0, "conduction_spin_splitting_coefficient_α_eV_Å": "under 0.05"}, "ground_state": {"method": "r²SCAN+rVV10", "program": "dft", "energy_above_hull_meV_per_atom": 293, "magnetic_order": "none"}, "notes_on_the_results": {"notes": ["Without the coupling, neither edge is a threefold level that lies clear of the other bands, so no split-off energy is given.", "Spins at the valence edge: the band's two branches lie within 1 meV of each other. At the zone-boundary point k = (0, 0.5, 0.5) the level is fourfold, or nearly, so no one linear coefficient describes it.", "Spins at the conduction edge: the band's two branches lie within 1 meV of each other. Near the zone-boundary point k = (0, 0, 0.5) they have no splitting that is linear in k, or one with a coefficient under 0.05 eV Å.", "The remaining notes are on the crystal's structure and ground state.", "Its volume ends 6% smaller than in the measured structure from which it began. The calculation leaves out thermal and zero-point expansion."]}, "run_times": {"this_property": ["r²SCAN single point, 2 runs (78 atoms): 10 s (12 k-points) and 20 s (60 k-points) on 16 vCPUs (AMD EPYC).", "r²SCAN single point with band energies, 3 runs (78 atoms, 12 k-points): from 19 s (bands at 10 k-points) to 51 s (bands at 43 k-points) on 16 vCPUs, summing to 92 s.", "r²SCAN+SOC single point with band energies (78 atoms, 12 k-points, with a search for the band edges over many further k-points): 2.9 min on 16 vCPUs (AMD EPYC).", "Together these used 79 vCPU-minutes."]}}